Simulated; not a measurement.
{"formula": "Mn5Cr(PO4)6", "space_group": "P1", "property": "orbital make-up of the electronic states", "method": {"name": "r²SCAN+U (U = 1.7 eV on Mn and 1 eV on Cr), with Löwdin's projections of the states", "program": "our DFT code", "known_error": "In our tests on eleven compounds of Cr to Ni, VASP's U, which acts on other orbitals than our DFT code's, gave the d states 1 to 9 points more of the valence edge, in one made the lowest empty state another band's, and moved the d states' centre up by up to 0.4 eV and the anion's p down by up to 0.6 in the five where those were compared, while another choice of orbitals often changes a share by 10 to 60% of itself."}, "notes": ["Our DFT code projects the states on free atoms' orbitals, made orthogonal by Löwdin's method, and our own script averages over energy, so counts and shares are approximate.", "A shell's centre is the mean energy of the middle 80% of its filled states, over all its element's atoms, and its marks are the means around their 10% and 90% points. Its count includes its share of the bonds, so a formally empty shell has one too.", "What a shell has below the lowest energy that is counted, as in the 2s bands of N, O and F, is left out, so its count can be short.", "Energies are from the valence-band top, and states are counted down to −12 eV. A shell may have gaps between its marks, so its centre is a mean and needn't be a level. Weight in a distant band can pull a mark far out, and the centre too.", "The U lowers the filled states of the shell that it acts on and raises the empty ones, so these figures depend on its size.", "The shares of the highest filled and the lowest empty state are means over any states that are degenerate with them. Those within 0.3 eV can differ, since a flatter band nearby can outweigh that state.", "The rest of the states lies in shells that aren't named, such as most elements' outer s, or in no orbital, as between the atoms. Most metals' empty p shells aren't projected on, so their neighbours' counts and shares take in part of that weight.", "The remaining notes are on the crystal's structure and ground state.", "In our tests on oxides, the gap in r²SCAN with a U missed measured ones by 0.5 eV on average, and was about as often too wide as too narrow.", "r²SCAN+U can choose the wrong magnetic order, or give one to a crystal that really has none.", "With a U, an order of the d orbitals can distort a crystal far more than it really does."], "caution": "The crystal's structure or ground state is in some doubt; see the notes after the results.", "structure": {"cell": {"a": 8.409, "b": 8.418, "c": 8.442, "alpha": 60.41, "beta": 60.43, "gamma": 89.83}, "sites": [["Mn", "1a", 0, 0, 0], ["Mn", "1a", 0.0679, 0.3527, 0.2971], ["Mn", "1a", 0.141, 0.7123, 0.5762], ["Mn", "1a", 0.4996, 0.4966, 0.0056], ["Mn", "1a", 0.5726, 0.8553, 0.2919], ["Cr", "1a", 0.6445, 0.2129, 0.5748], ["P", "1a", 0.3188, 0.1034, 0.0829], ["P", "1a", 0.3207, 0.4009, 0.494], ["P", "1a", 0.321, 0.814, 0.7908], ["P", "1a", 0.8141, 0.6009, 0.5112], ["P", "1a", 0.8205, 0.891, 0.7909], ["P", "1a", 0.8243, 0.3202, 0.0749], ["O", "1a", 0.0023, 0.6682, 0.4806], ["O", "1a", 0.0046, 0.4822, 0.8561], ["O", "1a", 0.0073, 0.8568, 0.6663], ["O", "1a", 0.1324, 0.0574, 0.1043], ["O", "1a", 0.1351, 0.2441, 0.6937], ["O", "1a", 0.1363, 0.8408, 0.9302], ["O", "1a", 0.3116, 0.2695, 0.1188], ["O", "1a", 0.3145, 0.6135, 0.9593], ["O", "1a", 0.3174, 0.4346, 0.2958], ["O", "1a", 0.3259, 0.797, 0.6125], ["O", "1a", 0.3262, 0.9333, 0.2724], ["O", "1a", 0.3293, 0.5974, 0.4714], ["O", "1a", 0.4998, 0.1519, 0.8723], ["O", "1a", 0.5033, 0.3677, 0.4756], ["O", "1a", 0.5033, 0.9739, 0.6602], ["O", "1a", 0.635, 0.355, 0.1085], ["O", "1a", 0.6353, 0.5239, 0.7408], ["O", "1a", 0.6387, 0.7327, 0.9062], ["O", "1a", 0.7856, 0.7632, 0.3462], ["O", "1a", 0.8045, 0.8995, 0.9766], ["O", "1a", 0.8106, 0.1266, 0.0959], ["O", "1a", 0.8345, 0.0872, 0.6148], ["O", "1a", 0.8363, 0.4385, 0.4733], ["O", "1a", 0.8398, 0.2989, 0.2581]], "relaxed_in": "r²SCAN+U (U = 1.7 eV on Mn and 1 eV on Cr)", "starting_structure": "a calculated one from the Materials Project"}, "values": {"filled_shells": {"Mn 3d": {"electrons_per_atom": 4.9, "centre_eV": -3.68, "lower_mark_eV": -7.0, "upper_mark_eV": -1.0}, "Cr 3d": {"electrons_per_atom": 4.0, "centre_eV": -2.42, "lower_mark_eV": -6.4, "upper_mark_eV": -0.3}, "P 3p": {"electrons_per_atom": 1.0, "centre_eV": -6.04, "lower_mark_eV": -7.6, "upper_mark_eV": -3.0}, "O 2p": {"electrons_per_atom": 5.1, "centre_eV": -3.87, "lower_mark_eV": -7.7, "upper_mark_eV": -1.3}}, "shares_within_0.3_eV_of_the_valence_band_top_percent": {"O 2p": 47, "Mn 3d": 27, "Cr 3d": 20, "P 3p": 1, "the rest": 5}, "shares_within_0.3_eV_of_the_conduction_band_bottom_percent": {"Mn 3d": 58, "O 2p": 29, "P 3p": 2, "Cr 3d": 1, "the rest": 11}, "shares_of_the_highest_filled_state_percent": {"O 2p": 51, "Mn 3d": 42, "P 3p": 1, "the rest": 6}, "shares_of_the_lowest_empty_state_percent": {"Mn 3d": 62, "O 2p": 24, "P 3p": 3, "the rest": 12}, "other_spins_edge_below_the_valence_band_top_eV": 0.23, "other_spins_edge_above_the_conduction_band_bottom_eV": 0.25, "top_and_bottom_have_opposite_spins": false}, "ground_state": {"method": "r²SCAN+U", "program": "our DFT code", "energy_above_hull_meV_per_atom": 48, "magnetic_order": "ferrimagnetic"}, "notes_on_the_results": {"notes": ["The remaining notes are on the crystal's structure and ground state.", "The crystal's relaxation began in space group R3 with 36 atoms in the primitive cell, and didn't keep that symmetry.", "The electrons with a U may settle in several states, and this is the lowest that a search found in this cell."]}, "run_times": {"this_property": ["Our DFT code, r²SCAN+U single point with density of states (36 atoms, 5×5×5 k-mesh, 576-point k-mesh for the density of states, spin-polarised): 13 min on 16 vCPUs (AMD EPYC)."]}}